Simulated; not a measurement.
{"formula": "RbKTeSe4", "space_group": "Cm", "property": "refractive index and optical absorption", "method": {"name": "r²SCAN+rVV10 by independent particles, moved to HSE06's gap, without excitons, local fields, phonons or spin–orbit coupling", "program": "dft", "known_error": "In our tests on 54 crystals with direct gaps over 1.2 eV, it missed the refractive index measured below the gap by 3% on average, while Abbe numbers were about a quarter too high, and absorption near the edge was often only half the measured."}, "notes": ["If p, d or f levels of Te form a band edge, spin–orbit coupling mixes them, which can brighten a weak or forbidden transition, though not one that parity forbids, and can shrink the spread between polarisations.", "The onsets share the error of HSE06's gap. In our tests on 150 semiconductors to which it gave 1 to 4 eV, HSE06 missed the measured gap by 0.3 eV on average, and was up to about 1 eV too narrow in ionic ones.", "Coordinates of k are in the reciprocal axes of the conventional cell.", "The remaining notes are on the crystal's structure and ground state.", "Without spin–orbit coupling, a narrow gap in r²SCAN+rVV10 of a compound of Sb, Te, Hg or Tl can be too wide as well as too narrow."], "caution": "Some of these results are doubtful; see the notes after them.", "values": {"refractive_index_at_long_wavelengths": 2.81, "electronic_permittivity": 7.91, "refractive_index_at_589_nm": 3.47, "refractive_index_at_589_nm_by_polarisation": {"perpendicular to the bc plane": 3.22, "along b": 3.49, "along c": 3.77}, "birefringence_at_long_wavelengths": 0.43, "birefringence_at_589_nm": 0.551, "abbe_number": null, "onset_of_direct_absorption_at_1_per_μm_eV": 1.73, "onset_above_band_gap_eV": 0.15, "onset_of_direct_absorption_at_10_per_μm_eV": 2.03, "direct_absorption_at_589_nm_per_μm": 12, "efficiency_of_an_ideal_solar_cell_0.5_μm_thick_by_direct_absorption_percent": 25.2}, "structure": {"cell": {"a": 10.777, "b": 8.463, "c": 5.264, "beta": 116.21}, "sites": [["Rb", "2a", 0, 0, 0], ["K", "2a", 0.3556, 0, 0.6678], ["Te", "2a", 0.6777, 0, 0.3327], ["Se", "4b", 0.0914, 0.2607, 0.5951], ["Se", "4b", 0.2646, 0.2578, 0.0737]], "relaxed_in": "r²SCAN+rVV10", "starting_structure": "a calculated one from the Open Quantum Materials Database"}, "ground_state": {"method": "r²SCAN+rVV10", "program": "dft", "energy_above_hull_meV_per_atom": 3, "magnetic_order": "none"}, "notes_on_the_results": {"notes": ["Every transition is moved up by 0.48 eV, which makes the least direct gap 1.72 eV, as in HSE06. The band gap in HSE06 is 1.58 eV, and without phonons nothing is absorbed between the two.", "The transition across r²SCAN+rVV10's least direct gap, at a point near k = (0.73, 0.4, −0.35), is weak: its Kane energy 2|p|²/m is 0.44 eV, as a mean over polarisations. The first transition at that point whose mean Kane energy is 1 eV or more lies 1.09 eV higher.", "Some polarisation reaches 1 per μm at 1.72 eV, and at 2.00 eV all of them do, a spread of 0.28 eV. The first polarisation lies along b and the last at 5° from c, 90° apart.", "Up to 9 eV, the mean ε₂, smoothed by 0.1 eV, has peaks of 13 at 3.0 eV, 6.4 at 5.1 eV and 5.3 at 6.7 eV.", "Light of 589 nm lies above the direct gap, so the index there is the real part of a complex one, which we haven't tested and which can change fast with the wavelength. The mean index rises by 0.1637 from 656 to 486 nm, for an Abbe number of 15.0, which doesn't count, since the crystal absorbs at or near those wavelengths.", "Sunlight (AM1.5G) offers 26.2 mA/cm² above the band gap of 1.58 eV, of which a film 500 nm thick on a mirror, with no reflection at its front, absorbs 21.5 by direct transitions. With only the radiative loss of a perfect absorber with that gap, a film's efficiency would be 25.2%.", "Spin–orbit coupling, which is left out, narrows the band gap by 0.05 eV, but hardly changes the least direct one."]}, "run_times": {"this_property": ["HSE06 single point with band energies (7 atoms, 75 k-points, bands at 7 k-points): 38 s on 16 vCPUs (Intel Xeon).", "r²SCAN+rVV10 single point with independent-particle optics (7 atoms, 90 k-points, 88 bands, k·p interpolation between the k-points): 78 s on 4 vCPUs (Intel Xeon).", "r²SCAN+rVV10 single point with independent-particle optics (7 atoms, 90 k-points, 1 k-point for the optics, 12 empty bands): 53 s on 4 vCPUs (Intel Xeon).", "Together these used 19 vCPU-minutes."]}}